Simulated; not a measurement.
{"formula": "Ni13Cu3", "space_group": "Amm2", "property": "Bader charges", "method": {"name": "r²SCAN, with Bader's analysis of the density", "program": "our DFT code", "known_error": "In our tests on over 100 crystals, our DFT code's and VASP's mean charges of an element differed by 0.01 e in the median, and by about 0.3 e at most, in perchlorates, where our DFT code's match a calculation with all the electrons."}, "notes": ["A Bader charge is not an oxidation state: in a salt it's usually smaller, and in an alloy it also counts how the atoms share the space.", "Our own script averages the atoms' charges, and gives any maximum of the density on a bond between two like atoms of a non-metal or metalloid to those atoms.", "Electrons between the atoms, as in an electride, count as an atom's unless the density has a maximum there.", "The remaining notes are on the crystal's structure and ground state.", "r²SCAN can give a metal moments that are too large, or that the real one lacks, and can choose the wrong order."], "structure": {"cell": {"a": 6.967, "b": 6.985, "c": 7.009}, "sites": [["Ni", "2a", 0, 0, 0], ["Ni", "2a", 0, 0, 0.4954], ["Ni", "2b", 0.5, 0, 0.0017], ["Ni", "4c", 0.2493, 0, 0.2482], ["Ni", "4d", 0, 0.2475, 0.2484], ["Ni", "4e", 0.5, 0.2461, 0.2498], ["Ni", "8f", 0.2481, 0.2481, 0.9985], ["Cu", "2b", 0.5, 0, 0.5005], ["Cu", "4c", 0.2497, 0, 0.7483]], "relaxed_in": "r²SCAN", "starting_structure": "a calculated one from the Alexandria database"}, "values": {"mean_charges_e": {"Ni": -0.01, "Cu": 0.03}, "mean_basin_volumes_Å3": {"Ni": 10.7, "Cu": 10.6}}, "ground_state": {"method": "r²SCAN", "program": "our DFT code", "energy_above_hull_meV_per_atom": 39, "magnetic_order": "ferromagnetic"}, "run_times": {"this_property": ["Our DFT code, r²SCAN single point with Bader charges (16 atoms, 500 k-points, spin-polarised): 5.3 min on 16 vCPUs (Intel Xeon)."]}}